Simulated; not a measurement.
{"formula": "Mg2InSn3", "space_group": "P4/mmm", "property": "optical response and colour of a metal", "method": {"name": "r²SCAN", "program": "dft", "known_error": "In our tests on 21 metals, its reflectance near 633 nm missed the measured one by 4 percentage points in the median, but by 19 to 28 in copper, TiN and AuAl₂, and in an earlier test by 38 in VN."}, "notes": ["The spectrum is that of independent particles, without local fields or spin–orbit coupling. The free electrons' damping isn't calculated, but taken as 0.1 eV. The transitions between bands are smeared by 0.1 eV, and their lifetimes, which would smooth peaks and dips, are left out.", "A reflectance is a flat surface's at normal incidence, and the colour is that of its mirror reflection in daylight. They and ε are means over polarisations. The film is free-standing and has that mean ε, and the sunlight is AM1.5G. The sphere is far smaller than the wavelength, and a value for a range is a mean over photon energy. The dip is the lowest clear local minimum from 390 to 750 nm, and its place is only rough.", "The lowest plasmon is taken as the first energy at which ε₁ rises through zero with an ε₂ under 2, or under 5 if that zero is sharp. The strongest peak of energy loss can lie far higher. Over 8 eV ε₁ often grazes zero, so the plasmon can be many eV wide, and another zero could have counted. Its energy hasn't been tested against measurement.", "The remaining notes are on the crystal's structure and ground state.", "r²SCAN puts grey tin, the reference for Sn, about 0.1 eV per atom too far below white tin, the metal (against the real difference in Mehl et al., arXiv:2010.07168). So a metal's formation energy can be about 0.1 eV too high for each Sn atom, as our fit to measured intermetallics also finds, with a wide scatter. That changes its energy above the hull only where elemental Sn is a competing phase."], "values": {"unscreened_plasma_energy_of_free_electrons_eV": 7.96, "least_unscreened_plasma_energy_over_polarisations_eV": 6.19, "polarisation_of_plasmon_and_onset": "across c", "lowest_plasmon_eV": 12.51, "interband_onset_eV": null, "reflectance_percent": {"450 nm": 82, "550 nm": 85, "633 nm": 84, "650 nm": 83}, "permittivity_at_633_nm": {"ε1": -39, "ε2": 27}, "dip_in_reflectance": {"wavelength_nm": 720, "reflectance_percent": 78}, "interband_ε2": {"0.5 eV": 110, "0.75 eV": 72, "1 eV": 69, "1.25 eV": 46, "1.5 eV": 32, "2 eV": 23, "3 eV": 8.0, "5 eV": 2.1}, "plasmonic_quality_−ε1/ε2_at_633_nm": 1.5, "colour_CIELAB": {"L*": 94, "a*": -1, "b*": 2, "C*": 2}, "sunlight_absorbed_by_an_opaque_piece_percent": 16, "daylight_through_a_10_nm_film_percent": 14, "width_of_hyperbolic_range_eV": 0.0, "absorption_of_a_small_sphere_in_water_um2_per_um3": {"400 to 700 nm": 6.5, "700 to 1350 nm": 1.7}, "mean_interband_ε2_from_800_to_2500_nm": 63}, "structure": {"cell": {"a": 3.26, "c": 14.044}, "sites": [["Mg", "2g", 0, 0, 0.3441], ["In", "1a", 0, 0, 0], ["Sn", "1d", 0.5, 0.5, 0.5], ["Sn", "2h", 0.5, 0.5, 0.1898]], "relaxed_in": "r²SCAN", "starting_structure": "a calculated one from the Alexandria database"}, "ground_state": {"method": "r²SCAN", "program": "dft", "energy_above_hull_meV_per_atom": 121, "magnetic_order": "none"}, "notes_on_the_results": {"notes": ["The free electrons' plasma energy is 7.96 eV (8.7 across c and 6.2 along c). The plasmon is given for light polarised across c, where the crystal conducts best. With the transitions between bands, the lowest plasmon lies at 12.51 eV, where that polarisation's ε₁ rises through zero and ε₂, with the free electrons' part, is 0.11.", "For light polarised across c, the ε₂ of the transitions between bands is already over 1 at 0.3 eV, the lowest energy that is looked at, so no onset is given. A clear window, in which it stays under 1 just above the plasmon, is looked for only where the plasmon lies under 5 eV.", "At 633 nm, depending on the polarisation, it reflects 87% across c and 80% along c, a contrast of 6 points by the unrounded values.", "The absorption of a small sphere of it in water has no strong, clear peak between 0.5 and 5 eV, but rises to 66 μm² per μm³ by 5 eV. The sphere's plasmon needs ε₁ near −3.5 and a small ε₂.", "From 0.92 eV to 0.99 eV, ε₁ is negative for one polarisation and positive for another. But to count as hyperbolic it has to be larger in size than ε₂ in both, and no such range is 0.05 eV wide. Within that stretch it comes nearest at 0.96 eV, where ε is −95 + 71i across c and 2.3 + 82i along c."]}, "run_times": {"this_property": ["r²SCAN single point with independent-particle optics (6 atoms, 507 k-points, 82 bands, k·p interpolation between the k-points): 58 s on 4 vCPUs (AMD EPYC)."]}}